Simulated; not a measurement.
{"formula": "IrIn6", "space_group": "P4/mmm", "property": "optical response and colour of a metal", "method": {"name": "r²SCAN", "program": "dft", "known_error": "In our tests on 21 metals, its reflectance near 633 nm missed the measured one by 4 percentage points in the median, but by 19 to 28 in copper, TiN and AuAl₂, and in an earlier test by 38 in VN."}, "notes": ["The spectrum is that of independent particles, without local fields or spin–orbit coupling. The free electrons' damping isn't calculated, but taken as 0.1 eV. The transitions between bands are smeared by 0.1 eV, and their lifetimes, which would smooth peaks and dips, are left out.", "A reflectance is a flat surface's at normal incidence, and the colour is that of its mirror reflection in daylight. They and ε are means over polarisations. The film is free-standing and has that mean ε, and the sunlight is AM1.5G. The sphere is far smaller than the wavelength, and a value for a range is a mean over photon energy.", "The lowest plasmon is taken as the first energy at which ε₁ rises through zero with an ε₂ under 2, or under 5 if that zero is sharp. The strongest peak of energy loss can lie far higher. Over 8 eV ε₁ often grazes zero, so the plasmon can be many eV wide, and another zero could have counted. Its energy hasn't been tested against measurement."], "values": {"unscreened_plasma_energy_of_free_electrons_eV": 6.09, "least_unscreened_plasma_energy_over_polarisations_eV": 5.3, "polarisation_of_plasmon_and_onset": "across c", "lowest_plasmon_eV": 12.04, "interband_onset_eV": null, "reflectance_percent": {"450 nm": 72, "550 nm": 74, "633 nm": 76, "650 nm": 76}, "permittivity_at_633_nm": {"ε1": -23, "ε2": 25}, "interband_ε2": {"0.5 eV": 91, "0.75 eV": 106, "1 eV": 81, "1.25 eV": 42, "1.5 eV": 34, "2 eV": 23, "3 eV": 12, "5 eV": 3.6}, "plasmonic_quality_−ε1/ε2_at_633_nm": 0.92, "colour_CIELAB": {"L*": 89, "a*": 1, "b*": 2, "C*": 2}, "sunlight_absorbed_by_an_opaque_piece_percent": 23, "daylight_through_a_10_nm_film_percent": 17, "width_of_hyperbolic_range_eV": 0.0, "absorption_of_a_small_sphere_in_water_um2_per_um3": {"400 to 700 nm": 11, "700 to 1350 nm": 2.3}, "mean_interband_ε2_from_800_to_2500_nm": 71}, "structure": {"cell": {"a": 4.58, "c": 8.04}, "sites": [["Ir", "1a", 0, 0, 0], ["In", "1b", 0, 0, 0.5], ["In", "1d", 0.5, 0.5, 0.5], ["In", "4i", 0, 0.5, 0.1926]], "relaxed_in": "r²SCAN", "starting_structure": "a calculated one from the Alexandria database"}, "ground_state": {"method": "r²SCAN", "program": "dft", "energy_above_hull_meV_per_atom": 84, "magnetic_order": "none"}, "notes_on_the_results": {"notes": ["The free electrons' plasma energy is 6.09 eV (6.4 across c and 5.3 along c). The plasmon is given for light polarised across c, where the crystal conducts best. With the transitions between bands, the lowest plasmon lies at 12.04 eV, where that polarisation's ε₁ rises through zero and ε₂, with the free electrons' part, is 0.43.", "Up to 8 eV, the mean ε₂ of the transitions between bands has a local peak of 107 at 0.8 eV. For light polarised across c, the ε₂ of the transitions between bands is already over 1 at 0.3 eV, the lowest energy that is looked at, so no onset is given. A clear window, in which it stays under 1 just above the plasmon, is looked for only where the plasmon lies under 5 eV.", "The absorption of a small sphere of it in water has no strong, clear peak between 0.5 and 5 eV, but rises to 116 μm² per μm³ by 5 eV. The sphere's plasmon needs ε₁ near −3.5 and a small ε₂.", "From 0.62 eV to 0.76 eV, ε₁ is negative for one polarisation and positive for another. But to count as hyperbolic it has to be larger in size than ε₂ in both, and no such range is 0.05 eV wide. Within that stretch it comes nearest at 0.68 eV, where ε is −50 + 120i across c and 7.9 + 102i along c."]}, "run_times": {"this_property": ["r²SCAN single point with independent-particle optics (7 atoms, 384 k-points, 192-point k-mesh for the optics, 103 bands, k·p interpolation between the k-points): 62 s on 4 vCPUs (AMD EPYC)."]}}